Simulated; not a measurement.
{"fragment": "Ni(Me-amd)2", "formula": "NiC8H18N4", "covered_by": "Cl*, 8 in the cell, or 5.2 a nm²", "abbreviations": {"Me-amd": "N,N'-dimethylacetamidinate, C4H9N2"}, "face": "NiSi(111)", "about": "Part of a network of reactions for the thermal atomic layer deposition of NiSi on itself. The slab was cut from the crystal at rev-vdW-DF2's lattice (a = 5.156, b = 3.364, c = 5.600 Å), and is 8.2 Å thick, with its lowest 57% of atoms held and Ni and Si outermost. In rev-vdW-DF2 it had the lowest surface energy, by only 1 to 3%, of 39 endings of 9 low-index faces that aren't polar, each in its smallest cell, at chemical potentials midway between those of the film's equilibria with its two neighbouring solids. In rev-vdW-DF2's tests of this slab with Cl, CO and an adatom, a finer k-mesh than the energies' moved an energy of adsorption by up to 0.01 eV (0.8%), a wider cell (where the site was the same) by 0.009 eV (0.7%), and more held layers by 0.03 eV (2.3%), where the percentages are of those energies' mean size.", "method": "Plane-wave PAW DFT in our DFT code. rev-vdW-DF2 made the structures and vibrations, from starts that learned potentials proposed, and r²SCAN+rVV10, optB88-vdW and RPBE are single points on those structures. optB88-vdW is close kin to rev-vdW-DF2, so their agreement shows little. RPBE has no dispersion, so it binds large fragments too weakly, to the slab and to each other. A star marks what is adsorbed. Energies are electronic, with no zero-point energy unless they say so. PET-MAD ran with D3 dispersion. The slab is Ni56Si64, with its lowest 68 atoms held, in a cell of 1.54 nm² by 25 Å, with a dipole correction. Its k-mesh is 2×2 shifted for structures and 3×3 shifted for energies, which are extrapolated from a Gaussian smearing of 0.2 eV. Each energy had a search for lower electronic states. rev-vdW-DF2's also tested for a magnet, and the other methods have spin only where it found one. In a bond or a structure the slab's atoms are marked (s) and the layer's (l), and z is from the slab's highest atom under the layer alone. Atoms count as bonded within 1.22 times the sum of their covalent radii plus 0.1 Å, and hollows of different stacking aren't told apart. Wavenumbers are with the slab held still, so by the reduced mass the stretch of a bond to one of its atoms is too low, by up to about half where that atom is much the lighter. The layer is held still too, so the stretch of a heavy atom's bond to one of its light atoms can be several times too low. The layer's copies are spectators, and whatever the equation names is added to them. Every structure has that same count, which stay whole on the slab but are arranged anew, and its energy is taken against the layer alone, as its own search arranged it, which needn't be the lowest way. What is added can squeeze the spectators into the rest of a small cell, which can cost more than on a wide face at this coverage. Only a metal atom that is added, bare or in a complex, may bond to spectators, and not if one of its ligands is their like. Any other bond to one counts as another species, and so as another step. Whether such a layer would form, or last at a process's temperature, isn't tested here.", "the_layer_alone_in_rev-vdW-DF2": {"copies_by_their_bonds": {"Cl to 1 Si": 8}}, "known_errors": ["Against 9 binding energies of H, O and small molecules on Ru, Rh and Ir, derived from measurements, the mean absolute error was 0.33 eV (29% of the mean size) in rev-vdW-DF2, 0.49 (43%) in r²SCAN+rVV10, 0.33 (29%) in optB88-vdW and 0.29 (25%) in RPBE. In rev-vdW-DF2, all of them were too strong. RPBE's error is mostly that of NH₃ and two alkanes, which it binds too weakly or not at all. In rev-vdW-DF2, 7 differences between them of over 0.2 eV (0.61 on average) were 25% off, and 100% had the right sign. So rev-vdW-DF2 missed our pass mark (0.2 eV and 25%, with differences under 50% off and 85% right in sign). Trends between faces are barely tested. No measured case had a halogen, a precursor or a large ligand, or was on Mo or a compound.", "In all 26 whole reactions that were checked against tabulated enthalpies (of metal halides, carbonyls and RuO₄), all four methods put the way from the gaseous precursor to the film too far uphill, by a mean 1.6 to 1.9 eV a molecule (47% to 57% of the mean size). Their spread doesn't show this error, and how it's shared among the steps is unknown.", "That check is of clean faces. Among spectators only two values were checked, water's binding among O on Ru and CO's barrier to burning among O on Rh (with 0.44 of a layer, against the measured 0.5), and the mean absolute error was 0.18 eV (20% of the mean size) in rev-vdW-DF2, 0.33 (37%) in r²SCAN+rVV10, 0.18 (21%) in optB88-vdW and 0.27 (30%) in RPBE. These are too few for a pass.", "A lower arrangement may exist. A fragment that is no step's reactant has seldom had such a start.", "Of 161 random states and tops on covered faces, a search twice as long from another seed found one lower by over 0.1 eV for 29 (18%), by 1.12 eV at most, and only a higher one for 25. It found one for 1 of the 2 that had none.", "In 14 random cases with no spin in the narrower cells, VASP's r²SCAN+rVV10 gave the saddles' heights over their two ends within 0.008 eV of this program's on average (1.0% of their mean size), and 0.04 eV at worst."], "search": "The learned potential PET-MAD relaxed 56 starts, and then 32 changes to the lowest. The starts brought the free molecule down onto the layer or into a hole in it, or took its poses from the clean face, so a lower form may lie behind a barrier. Some were set aside, as it broke up (2 starts). Another learned potential relaxed the lowest again. DFT relaxed 4 of the proposed structures. The given state is from one that was taken from the path of a step.", "reaction": "Ni(Me-amd)2(g) → Ni(Me-amd)2*", "its_energy_eV": {"covered": {"rev-vdW-DF2": -3.91, "r²SCAN+rVV10": -4.27, "optB88-vdW": -4.04, "RPBE": -0.53, "range": "3.74 eV, 117% of their mean size (0.36 eV without RPBE)", "signs": "agree"}, "clean": {"rev-vdW-DF2": -4.87, "r²SCAN+rVV10": -5.34, "optB88-vdW": -4.96, "RPBE": -2.36}}, "rise_from_the_clean_face_eV": {"rev-vdW-DF2": 0.97, "r²SCAN+rVV10": 1.07, "optB88-vdW": 0.92, "RPBE": 1.82, "range": "0.90 eV, 75% of their mean size (0.15 eV without RPBE)", "signs": "agree"}, "entrance": "PET-MAD pressed the molecule through the layer onto the slab and lifted it off in several ways, and DFT relaxed only the highest point of the lowest one or two, with the height of its centre held and springs that keep its bonds from stretching far, which can raise it. A point whose layer then moved by over 0.8 Å is passed over, so the easiest way in may be lower. It lay 4.4 Å from the slab, and at -0.57 eV against the free molecule in rev-vdW-DF2. So no clear barrier over the gas was seen, but the potential may hide one further in.", "in_rev-vdW-DF2": {"bonded": "Ni to 2 Ni and 3 Si; N to 1 Si (×2); N to 1 Ni", "bonded_on_the_clean_face": "Ni to 3 Si; N to 1 Si (×2)", "bonds_to_the_slab_Å": {"Ni1–Si(s)": [2.14, 2.26, 2.26], "Ni1–Ni(s)": [2.56, 2.61], "N12–Si(s)": [1.84], "N21–Si(s)": [1.88], "N27–Ni(s)": [2.0]}, "own_bonds_Å": {"Ni1–N6": 1.92, "C2–N6": 1.46, "N6–C7": 1.31, "C7–C8": 1.5, "C7–N12": 1.36, "N12–C13": 1.46, "Ni1–N21": 2.19, "C17–N21": 1.47, "N21–C22": 1.38, "C22–C23": 1.5, "C22–N27": 1.31, "N27–C28": 1.46}, "bader_charge_e": -1.29, "bader_charges_e": {"Ni1": -0.15, "C2": 0.33, "N6": -1.14, "C7": 1.03, "C8": 0.02, "N12": -1.39, "C13": 0.33, "C17": 0.31, "N21": -1.35, "C22": 1.0, "C23": 0.02, "N27": -1.11, "C28": 0.32}, "work_function_eV": {"the_layer_alone": 5.55, "with_it": 4.06}, "to_the_nearest_spectators_Å": ["H19–Cl(l) 2.60", "H15–Cl(l) 2.69", "H16–Cl(l) 2.70"], "structure_Å": "Ni1 0.00 0.00 0.85; C2 -0.06 1.96 3.11; H3 -0.34 1.67 4.13; H4 0.53 2.89 3.16; H5 -0.98 2.20 2.56; N6 0.67 0.91 2.41; C7 1.81 0.46 2.88; C8 2.31 0.88 4.23; H9 2.21 1.97 4.34; H10 3.36 0.62 4.39; H11 1.71 0.42 5.02; N12 2.52 -0.39 2.10; C13 3.64 -1.12 2.69; H14 3.34 -1.61 3.63; H15 3.98 -1.90 2.00; H16 4.50 -0.46 2.89; C17 -2.56 -0.45 2.48; H18 -2.12 0.03 3.37; H19 -3.43 -1.05 2.76; H20 -2.89 0.35 1.81; N21 -1.54 -1.25 1.78; C22 -0.73 -2.10 2.51; C23 -1.09 -2.43 3.93; H24 -2.12 -2.16 4.17; H25 -0.96 -3.50 4.11; H26 -0.42 -1.89 4.63; N27 0.33 -2.59 1.94; C28 1.20 -3.49 2.70; H29 1.41 -3.09 3.71; H30 0.75 -4.49 2.80; H31 2.15 -3.61 2.18; Ni(s) 0.34 -0.21 -1.68; Si(s) -0.70 1.52 -0.49; Si(s) -1.44 -1.46 -0.09; Ni(s) 0.72 -2.36 -0.01; Si(s) 2.14 -0.45 0.29; Cl(l) -3.84 -3.53 2.08; Cl(l) 5.46 -4.15 2.00; Cl(l) 6.83 -0.86 1.58"}, "run_times": ["a search for a fragment's layers with the learned potential PET-MAD (144 atoms): 4,273 s on 16 vCPUs (AMD EPYC).", "anneals by molecular dynamics, and relaxations with a learned potential, and not DFT (128 atoms): 38 s on one shared H100.", "relaxations with a learned potential, and not DFT, 2 runs (128 to 159 atoms): 1 s each on one shared H100.", "rev-vdW-DF2 relaxation of a slab in our DFT code, 9 runs (128 to 159 atoms): 82 to 1,101 s each on 16 vCPUs (AMD EPYC, Intel Xeon).", "rev-vdW-DF2 single point on a slab in our DFT code, with a search for lower electronic states, 5 runs (128 to 159 atoms): 32 to 1,439 s each on 16 vCPUs (AMD EPYC, Intel Xeon).", "a search for a fragment's poses with the learned potential PET-MAD (151 atoms): 2,340 s on 16 vCPUs (Intel Xeon).", "a search for a fragment's poses among spectators with the learned potential PET-MAD (159 atoms): 1,666 s on 16 vCPUs (AMD EPYC).", "r²SCAN+rVV10 single point on a slab in our DFT code, with a search for lower electronic states, 3 runs (128 to 159 atoms): 259 to 635 s each on 16 vCPUs (AMD EPYC, Intel Xeon).", "optB88-vdW single point on a slab in our DFT code, with a search for lower electronic states, 3 runs (128 to 159 atoms): 65 to 352 s each on 16 vCPUs (AMD EPYC, Intel Xeon).", "RPBE single point on a slab in our DFT code, with a search for lower electronic states, 3 runs (128 to 159 atoms): 63 to 152 s each on 16 vCPUs (AMD EPYC, Intel Xeon).", "rev-vdW-DF2 force constants of an adsorbate by finite differences in our DFT code, 6 runs (159 atoms): 1,186 to 2,736 s each on 16 vCPUs (AMD EPYC, Intel Xeon).", "rev-vdW-DF2 relaxation with a molecule's height held in our DFT code, with the learned potential PET-MAD choosing the steps, 2 runs (159 atoms): 480 to 959 s each on 16 vCPUs (AMD EPYC).", "rev-vdW-DF2 single point on a slab in our DFT code, with a search for lower electronic states (159 atoms): 464 s on 32 vCPUs (AMD EPYC).", "r²SCAN+rVV10 single point on a slab in our DFT code, with a search for lower electronic states (159 atoms): 542 s on 32 vCPUs (AMD EPYC).", "optB88-vdW single point on a slab in our DFT code, with a search for lower electronic states (159 atoms): 450 s on 32 vCPUs (AMD EPYC).", "RPBE single point on a slab in our DFT code, with a search for lower electronic states (159 atoms): 262 s on 32 vCPUs (AMD EPYC)."]}